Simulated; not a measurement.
{"material": "amorphous SiO₂/largely crystalline HfO₂ with an oxide layer of 50% Mg and 50% U", "family": "dipole layers between amorphous silica and largely crystalline hafnia", "design": {"dopant": "U", "codopant": "Mg", "share": 50}, "added_cations_1e14_per_cm2": {"Mg": 3.63, "U": 3.63}, "method": "Learned potentials made this structure. NEP89 quenched the two films, and PET-MAD relaxed them, and then, with every mass set to 25 u, melted the middle of the stack at 5000 K, held it at 3200 K for 4.5 ps, cooled it to 1400 K in 9 ps and then to 100 K, and relaxed it. r²SCAN at 500 eV (PAW, Γ point, dipole correction) then relaxed it for up to 12 steps, towards 0.12 eV/Å. Atoms tagged 0 stayed where the potentials put them, and those tagged 2 moved as one body. The undoped stacks' and crystalline oxides' values were calculated beforehand in the DFT code, with the same PAW files. A threshold shift is the vacuum step of a blank, which is the same stack with a layer of HfO₂, less this stack's.", "check_against_measurements": "This method missed its check: for six elements, differences between mean shifts were 0.32 V off, where 0.25 was allowed and predicting no change gives 0.44. That supports a large change's direction, and not its size. The other quantities are unchecked. No measured shift was compared for U.", "limits": "There is no silicon channel, gate metal or fixed charge, and the layer was put at the interface by hand. The potentials have no explicit long-range electrostatics. PET-MAD's energies favour large dipoles more than r²SCAN's do, so it probably exaggerates differences between layers. The slab's free faces can set its gap. The melt's height is fixed by an assumed volume for each oxide, which the added thickness mostly repeats.", "note": "This is one small glass. Its step scatters from glass to glass by 0.6 to 1.2 V, depending on the layer, so only the mean of many is a prediction. A state's shares are as the DFT code divides it among the atoms, and another division would give other shares.", "zero_of_the_shifts": "The blank only adds HfO₂ to HfO₂, which should shift nothing, yet its vacuum step lies 0.26 ± 0.05 V from that of the stack with no layer, for an unknown cause. So the zero of these shifts is unsure by about that much, and those from the blank were mostly more negative than the measured ones.", "threshold_shift_of_all_cells_V": {"mean": -0.366, "standard_error": 0.068, "cells": 126, "mean_from_the_stack_with_no_layer": -0.092}, "r2SCAN": {"vacuum_step_hafnia_less_silica_eV": -1.517, "slab_gap_eV": 1.175, "highest_filled_state_shares": {"O": 0.94, "Si": 0.04, "Hf": 0.0, "U": 0.0, "Mg": 0.01}, "lowest_empty_state_shares": {"O": 0.1, "Si": 0.0, "Hf": 0.0, "U": 0.9, "Mg": 0.0}, "threshold_shift_V": -0.067, "largest_force_left_eV_per_angstrom": 0.109, "dopants": {"Mg": {"effective_coordination_number": 3.87, "oxygen_bond_angstrom": 1.993, "share_of_its_oxygens_on_Si": 0.29, "share_of_its_oxygens_on_Hf": 0.43}, "U": {"effective_coordination_number": 4.49, "oxygen_bond_angstrom": 2.014, "share_of_its_oxygens_on_Si": 0.18, "share_of_its_oxygens_on_Hf": 0.47}}, "Si_O_Si_bridges": 38, "oxygens_on_one_Si": 20, "O_O_bonds": 0}, "structure_from_the_learned_potentials": {"cell_angstrom": [10.5, 10.5, 29.0], "elements": "O O Si O O O O Si O O O Si O O O Si O Si Si O O O O O O O Si O Si Si O O O Si O O Si O Si O Si O O O O Si O O Si O Si O O O O Si O O Si O O Si Si O O Si Si O Si Si O O O Hf O Hf O Hf Hf Hf Hf Hf O O O O O Hf O O O O O O O Hf O Hf O Hf O Hf O O Hf O Hf O Hf O O O Hf O O O O Hf O O O O O Hf O Hf Hf O O O Hf O Hf O O O O Hf O Hf O O O O U O Mg O O O O U Mg O O O Mg Mg O U O O O U O O O O", "tags": "011101100111100111110100110110010101000001100110000011000111101100001101111222121222221211121211222122211122121111222122121211211211111122222121111111111111111111111111", "positions_angstrom": [[8.967, 6.445, 8.155], [7.898, 0.719, 15.541], [3.124, 2.654, 11.416], [5.005, 6.996, 9.579], [9.405, 0.626, 8.041], [3.277, 6.972, 13.225], [2.168, 3.466, 15.382], [9.169, 3.607, 6.286], [5.308, 5.463, 5.327], [6.601, 3.065, 12.812], [5.582, 9.547, 10.579], [5.884, 7.924, 10.594], [2.87, 9.439, 9.649], [7.286, 8.563, 7.918], [1.901, 3.538, 7.568], [4.305, 6.082, 18.684], [6.895, 0.25, 12.799], [2.084, 4.282, 8.99], [9.698, 10.435, 9.515], [3.743, 1.129, 11.275], [4.008, 9.13, 7.407], [3.624, 4.776, 9.13], [6.119, 5.39, 7.76], [0.86, 5.498, 8.828], [2.281, 9.481, 12.227], [8.653, 0.501, 10.643], [3.455, 10.267, 8.403], [8.993, 9.17, 12.424], [2.536, 8.431, 13.418], [6.698, 5.622, 6.208], [3.082, 10.198, 5.246], [0.645, 10.486, 10.242], [2.336, 0.606, 7.579], [9.405, 0.719, 14.9], [7.866, 4.524, 5.861], [2.689, 0.927, 14.892], [9.377, 0.523, 6.414], [7.292, 7.122, 5.852], [1.704, 3.716, 5.965], [3.676, 7.601, 5.112], [1.979, 0.696, 5.984], [1.015, 7.807, 10.745], [5.373, 0.496, 15.599], [3.804, 6.419, 7.292], [4.608, 0.813, 8.926], [6.007, 3.297, 11.326], [4.399, 3.616, 11.456], [8.884, 2.026, 5.962], [8.414, 7.812, 8.829], [9.402, 3.874, 7.871], [4.685, 5.792, 8.483], [0.396, 0.261, 5.836], [2.474, 2.683, 12.916], [2.037, 3.228, 10.275], [2.661, 4.949, 5.402], [9.754, 5.168, 8.776], [0.123, 4.007, 5.604], [0.45, 9.765, 20.301], [8.406, 0.178, 12.225], [9.413, 5.154, 10.339], [7.49, 7.519, 10.185], [7.172, 8.71, 6.284], [3.013, 2.415, 14.426], [6.179, 1.805, 10.622], [8.358, 9.813, 5.916], [4.127, 9.036, 5.791], [3.829, 6.07, 5.709], [2.122, 2.226, 5.408], [1.649, 9.243, 10.706], [5.096, 0.631, 10.45], [5.762, 9.239, 5.619], [9.549, 8.85, 9.178], [9.224, 1.144, 13.318], [6.447, 1.65, 14.179], [1.79, 9.028, 15.9], [3.844, 9.44, 22.353], [0.342, 5.559, 23.833], [2.091, 1.604, 23.457], [5.645, 4.239, 15.878], [7.339, 4.196, 22.363], [9.08, 5.826, 19.856], [2.092, 6.856, 23.461], [9.082, 5.606, 21.882], [7.344, 8.004, 23.888], [9.079, 0.356, 21.87], [0.341, 8.002, 23.884], [7.178, 9.315, 17.603], [0.341, 4.193, 22.359], [7.303, 9.43, 20.269], [10.0, 9.26, 17.96], [9.737, 3.645, 17.569], [5.594, 8.326, 22.073], [5.086, 5.572, 14.569], [2.09, 5.605, 21.878], [5.386, 7.776, 16.194], [1.813, 5.398, 19.672], [7.339, 2.751, 23.886], [7.341, 9.442, 22.354], [9.088, 3.08, 22.07], [5.197, 7.448, 14.065], [9.09, 8.326, 22.069], [0.34, 9.441, 22.355], [7.336, 0.309, 23.828], [0.136, 4.311, 20.238], [2.102, 0.33, 19.73], [2.051, 4.017, 18.241], [9.087, 1.605, 23.456], [5.59, 3.079, 22.072], [1.07, 2.604, 17.03], [5.593, 5.608, 21.88], [9.126, 6.456, 12.686], [9.442, 7.338, 16.138], [3.521, 10.295, 16.29], [4.646, 5.04, 17.493], [3.843, 0.306, 23.826], [2.093, 3.076, 22.067], [0.342, 2.749, 23.879], [9.3, 2.74, 19.253], [5.588, 0.356, 21.868], [3.842, 8.001, 23.884], [8.142, 1.25, 18.694], [2.092, 8.326, 22.069], [7.289, 5.476, 16.401], [5.593, 6.855, 23.466], [5.415, 7.215, 18.93], [6.639, 0.848, 17.23], [5.589, 1.602, 23.456], [0.564, 1.692, 18.889], [3.438, 1.912, 20.007], [0.333, 0.308, 23.826], [3.898, 3.011, 18.532], [4.604, 2.8, 14.666], [5.52, 9.15, 19.497], [10.376, 1.686, 15.722], [7.307, 7.827, 14.578], [3.752, 9.524, 20.299], [7.338, 5.559, 23.844], [9.09, 6.856, 23.465], [3.838, 2.748, 23.886], [3.842, 4.193, 22.36], [2.088, 0.354, 21.874], [8.057, 6.983, 18.713], [3.841, 5.558, 23.835], [2.841, 6.792, 18.584], [1.678, 5.534, 14.328], [4.986, 10.422, 18.044], [7.812, 5.784, 11.277], [3.754, 9.007, 14.406], [2.345, 9.643, 18.09], [1.036, 7.757, 13.795], [2.869, 1.649, 17.369], [9.343, 7.9, 14.008], [0.264, 6.196, 11.281], [7.963, 4.19, 19.895], [0.31, 6.646, 19.083], [1.325, 5.128, 12.547], [9.066, 10.057, 19.607], [8.833, 4.249, 15.875], [9.846, 9.657, 14.947], [0.89, 8.161, 17.349], [1.901, 6.349, 16.033], [7.249, 3.135, 15.389], [3.917, 4.895, 19.864], [7.254, 7.469, 16.861], [5.876, 7.413, 12.131], [10.326, 5.045, 14.866], [5.631, 2.623, 17.554], [6.651, 4.515, 10.575]]}, "structure_after_r2SCAN": {"cell_angstrom": [10.5, 10.5, 29.0], "elements": "O O Si O O O O Si O O O Si O O O Si O Si Si O O O O O O O Si O Si Si O O O Si O O Si O Si O Si O O O O Si O O Si O Si O O O O Si O O Si O O Si Si O O Si Si O Si Si O O O Hf O Hf O Hf Hf Hf Hf Hf O O O O O Hf O O O O O O O Hf O Hf O Hf O Hf O O Hf O Hf O Hf O O O Hf O O O O Hf O O O O O Hf O Hf Hf O O O Hf O Hf O O O O Hf O Hf O O O O U O Mg O O O O U Mg O O O Mg Mg O U O O O U O O O O", "tags": "011101100111100111110100110110010101000001100110000011000111101100001101111222121222221211121211222122211122121111222122121211211211111122222121111111111111111111111111", "positions_angstrom": [[8.967, 6.445, 8.155], [7.876, 0.751, 15.442], [3.12, 2.66, 11.395], [4.993, 7.019, 9.561], [9.405, 0.626, 8.041], [3.239, 7.003, 13.153], [2.175, 3.49, 15.352], [9.169, 3.607, 6.286], [5.308, 5.463, 5.327], [6.643, 3.148, 12.75], [5.605, 9.566, 10.558], [5.881, 7.94, 10.565], [2.864, 9.45, 9.655], [7.286, 8.563, 7.918], [1.901, 3.538, 7.568], [4.304, 6.101, 18.641], [6.84, 0.317, 12.718], [2.087, 4.285, 8.979], [9.688, 10.437, 9.493], [3.766, 1.142, 11.285], [4.008, 9.13, 7.407], [3.623, 4.78, 9.137], [6.119, 5.39, 7.76], [0.86, 5.498, 8.828], [2.231, 9.533, 12.214], [8.621, 0.528, 10.584], [3.455, 10.267, 8.403], [8.894, 9.204, 12.381], [2.494, 8.459, 13.37], [6.698, 5.622, 6.208], [3.082, 10.198, 5.246], [0.623, 10.497, 10.243], [2.336, 0.606, 7.579], [9.378, 0.787, 14.801], [7.866, 4.524, 5.861], [2.671, 0.955, 14.862], [9.377, 0.523, 6.414], [7.292, 7.122, 5.852], [1.704, 3.716, 5.965], [3.676, 7.601, 5.112], [1.979, 0.696, 5.984], [1.018, 7.817, 10.75], [5.35, 0.525, 15.518], [3.804, 6.419, 7.292], [4.608, 0.813, 8.926], [5.989, 3.349, 11.276], [4.384, 3.634, 11.475], [8.884, 2.026, 5.962], [8.414, 7.812, 8.829], [9.402, 3.874, 7.871], [4.685, 5.792, 8.483], [0.396, 0.261, 5.836], [2.438, 2.686, 12.88], [2.037, 3.224, 10.259], [2.661, 4.949, 5.402], [9.754, 5.168, 8.776], [0.123, 4.007, 5.604], [0.412, 9.805, 20.167], [8.351, 0.23, 12.153], [9.405, 5.146, 10.339], [7.489, 7.52, 10.184], [7.172, 8.71, 6.284], [2.996, 2.438, 14.378], [6.167, 1.858, 10.584], [8.358, 9.813, 5.916], [4.127, 9.036, 5.791], [3.829, 6.07, 5.709], [2.122, 2.226, 5.408], [1.631, 9.262, 10.688], [5.111, 0.651, 10.44], [5.762, 9.239, 5.619], [9.55, 8.846, 9.188], [9.18, 1.204, 13.222], [6.42, 1.715, 14.088], [1.752, 9.05, 15.819], [3.792, 9.535, 22.237], [0.29, 5.654, 23.717], [2.039, 1.699, 23.341], [5.624, 4.252, 15.846], [7.288, 4.291, 22.247], [9.051, 5.858, 19.742], [2.04, 6.951, 23.345], [9.03, 5.701, 21.766], [7.292, 8.099, 23.772], [9.028, 0.451, 21.754], [0.29, 8.097, 23.768], [7.207, 9.337, 17.487], [0.29, 4.288, 22.243], [7.271, 9.501, 20.152], [10.054, 9.294, 17.8], [9.706, 3.678, 17.534], [5.543, 8.421, 21.956], [5.005, 5.597, 14.567], [2.039, 5.7, 21.762], [5.35, 7.861, 16.149], [1.788, 5.428, 19.582], [7.287, 2.846, 23.77], [7.289, 9.537, 22.238], [9.036, 3.175, 21.954], [5.153, 7.452, 14.01], [9.039, 8.421, 21.953], [0.289, 9.536, 22.239], [7.284, 0.404, 23.712], [0.096, 4.373, 20.128], [2.073, 0.383, 19.625], [2.029, 4.043, 18.154], [9.036, 1.7, 23.34], [5.538, 3.174, 21.956], [1.033, 2.636, 16.977], [5.541, 5.703, 21.764], [9.117, 6.497, 12.652], [9.388, 7.41, 16.017], [3.534, 10.304, 16.206], [4.633, 5.059, 17.454], [3.791, 0.401, 23.71], [2.041, 3.172, 21.951], [0.29, 2.844, 23.763], [9.255, 2.761, 19.208], [5.537, 0.452, 21.752], [3.79, 8.096, 23.768], [8.126, 1.285, 18.573], [2.04, 8.421, 21.953], [7.263, 5.494, 16.386], [5.541, 6.95, 23.35], [5.425, 7.228, 18.874], [6.622, 0.869, 17.137], [5.538, 1.697, 23.34], [0.517, 1.737, 18.832], [3.415, 1.95, 19.947], [0.282, 0.404, 23.71], [3.859, 3.02, 18.463], [4.59, 2.823, 14.581], [5.475, 9.179, 19.454], [10.326, 1.781, 15.617], [7.268, 7.8, 14.51], [3.69, 9.575, 20.192], [7.287, 5.654, 23.728], [9.039, 6.952, 23.349], [3.787, 2.844, 23.77], [3.79, 4.288, 22.244], [2.037, 0.449, 21.758], [8.076, 7.092, 18.633], [3.79, 5.654, 23.719], [2.848, 6.832, 18.53], [1.673, 5.552, 14.302], [4.992, 10.428, 17.968], [7.797, 5.773, 11.251], [3.72, 9.022, 14.358], [2.347, 9.615, 18.007], [1.01, 7.758, 13.749], [2.804, 1.623, 17.357], [9.312, 7.952, 13.946], [0.279, 6.191, 11.239], [7.914, 4.252, 19.791], [0.3, 6.678, 18.95], [1.28, 5.114, 12.552], [9.037, 10.058, 19.438], [8.815, 4.251, 15.829], [9.856, 9.732, 14.819], [0.954, 8.152, 17.298], [1.911, 6.385, 15.998], [7.231, 3.164, 15.337], [3.877, 4.919, 19.81], [7.221, 7.494, 16.79], [5.844, 7.433, 12.106], [10.322, 5.078, 14.859], [5.574, 2.631, 17.451], [6.586, 4.573, 10.5]]}, "run_times": ["melt and quench of 2 cells with the learned potential PET-MAD, 64 runs (168 atoms): 2,465 to 4,937 s each on 4 vCPUs (AMD EPYC, Intel Xeon).", "r²SCAN relaxation, 128 runs (168 atoms): 427 to 2,432 s each on 16 vCPUs (AMD EPYC, Intel Xeon).", "HSE06 single point, 4 runs (168 atoms): 837 to 1,033 s each on 16 vCPUs (AMD EPYC)."]}